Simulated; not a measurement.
{"formula": "CsTmSnCl6", "space_group": "P312", "property": "band gap", "method": {"name": "HSE06, without phonons or spin–orbit coupling, but for the values that name the coupling", "program": "our DFT code"}, "notes": ["HSE06's band edges were sought on its k-mesh, at points where the ground state's bands lie at or near their edges, and where its own levels pointed to a narrower gap. So a place that symmetry doesn't fix is usually taken from those bands, and is only rough.", "Real 4f levels can lie within the gap, and absorb light below it.", "Coordinates of k are in the reciprocal axes of the conventional cell.", "The remaining notes are on the crystal's structure and ground state.", "Tm is calculated as trivalent, with its 4f electrons held in the core, so their moment and levels are left out. Its PAW file is pslibrary's, regenerated with an added f projector that was set by agreement with VASP.", "Tm's empty 4f level may really lie below the conduction band, and narrow the gap.", "The ground state's values with spin–orbit coupling are our DFT code's without it, plus the changes that VASP finds in r²SCAN, since our DFT code can't add it with our PAW files that hold 4f electrons in the core."], "caution": "The crystal's structure or ground state is in some doubt; see the notes after the results.", "structure": {"cell": {"a": 7.164, "c": 7.259}, "sites": [["Cs", "1a", 0, 0, 0], ["Tm", "1d", "1/3", "2/3", 0.5], ["Sn", "1f", "2/3", "1/3", 0.5], ["Cl", "6l", 0.0243, 0.3885, 0.2912]], "relaxed_in": "r²SCAN+rVV10", "starting_structure": "a calculated one from the Alexandria database"}, "values": {"band_gap_eV": 4.8, "gap_type": "indirect", "valence_top_at": "near k = (0.67, −0.33, 0.39)", "conduction_bottom_at": "A", "least_direct_gap_eV": 4.9, "least_direct_gap_at": "near k = (0.67, −0.33, 0.25)", "band_gap_with_spin_orbit_eV": 4.63, "least_direct_gap_with_spin_orbit_eV": 4.63}, "ground_state": {"method": "r²SCAN+rVV10", "program": "our DFT code", "energy_above_hull_meV_per_atom": 55, "band_gap_eV": 4.2, "band_gap_with_spin_orbit_eV": 4.03, "magnetic_order_without_4f_moments": "none"}, "notes_on_the_results": {"notes": ["The gap with spin–orbit coupling is HSE06's, less the 0.17 eV that the coupling takes from the gap in VASP's r²SCAN on this structure. That is only an estimate, and may be too wide, since VASP's band edges weren't searched for. The least direct gap with it is estimated in the same way. The coupling can't be added in our DFT code, since our PAW files with 4f electrons in the core are only scalar-relativistic.", "The remaining notes are on the crystal's structure and ground state.", "The ground state's band edges weren't searched for again with spin–orbit coupling, so its gap with that may be too wide."], "on_the_method": {"known_error": "In our tests on ten ionic halides to which it gave 4 to 6 eV, HSE06 was 1.1 to 2.6 eV narrower than the measured band gap."}}, "run_times": {"this_property": ["Our DFT code, HSE06 single point with band energies (9 atoms, 3×3×3 k-mesh, bands at 6 k-points): 81 s on 16 vCPUs (Intel Xeon)."]}}